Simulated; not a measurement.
{"formula": "Ba2MgAg3", "space_group": "Fmmm", "property": "optical response and colour of a metal", "method": {"name": "r²SCAN", "program": "dft", "known_error": "In our tests on 21 metals, its reflectance near 633 nm missed the measured one by 4 percentage points in the median, but by 19 to 28 in copper, TiN and AuAl₂, and in an earlier test by 38 in VN."}, "notes": ["The spectrum is that of independent particles, without local fields or spin–orbit coupling. The free electrons' damping isn't calculated, but taken as 0.1 eV. The transitions between bands are smeared by 0.1 eV, and their lifetimes, which would smooth peaks and dips, are left out.", "A reflectance is a flat surface's at normal incidence, and the colour is that of its mirror reflection in daylight. They and ε are means over polarisations. The film is free-standing and has that mean ε, and the sunlight is AM1.5G. The sphere is far smaller than the wavelength, and a value for a range is a mean over photon energy.", "r²SCAN puts the filled d bands of Ag too high, so any transitions from them begin too low, in a true metal by some tenths of an eV.", "The lowest plasmon is taken as the first energy at which ε₁ rises through zero with an ε₂ under 2, or under 5 if that zero is sharp. The strongest peak of energy loss can lie far higher."], "values": {"unscreened_plasma_energy_of_free_electrons_eV": 3.99, "least_unscreened_plasma_energy_over_polarisations_eV": 3.15, "polarisation_of_plasmon_and_onset": "along c", "lowest_plasmon_eV": 7.46, "interband_onset_eV": null, "reflectance_percent": {"450 nm": 60, "550 nm": 67, "633 nm": 64, "650 nm": 65}, "permittivity_at_633_nm": {"ε1": -9.3, "ε2": 10}, "interband_ε2": {"0.5 eV": 29, "0.75 eV": 32, "1 eV": 24, "1.25 eV": 21, "1.5 eV": 20, "2 eV": 9.6, "3 eV": 3.5, "5 eV": 3.1}, "plasmonic_quality_−ε1/ε2_at_633_nm": 0.92, "colour_CIELAB": {"L*": 85, "a*": -3, "b*": 5, "C*": 6}, "sunlight_absorbed_by_an_opaque_piece_percent": 35, "daylight_through_a_10_nm_film_percent": 44, "width_of_hyperbolic_range_eV": 0.0, "absorption_of_a_small_sphere_in_water_um2_per_um3": {"400 to 700 nm": 42, "700 to 1350 nm": 6.9}, "mean_interband_ε2_from_800_to_2500_nm": 25}, "structure": {"cell": {"a": 9.1, "b": 9.81, "c": 16.856}, "sites": [["Ba", "8f", 0.25, 0.25, 0.25], ["Ba", "8g", 0.2424, 0, 0], ["Mg", "8i", 0, 0, 0.3338], ["Ag", "8i", 0, 0, 0.1677], ["Ag", "16m", 0, 0.2469, 0.416]], "relaxed_in": "r²SCAN", "starting_structure": "a calculated one from the Alexandria database"}, "ground_state": {"method": "r²SCAN", "program": "dft", "energy_above_hull_meV_per_atom": 51, "magnetic_order": "none"}, "notes_on_the_results": {"notes": ["The free electrons' plasma energy is 3.99 eV (3.2 along a, 4.3 along b and 4.4 along c). The plasmon is given for light polarised along c, where the crystal conducts best. That polarisation's ε₁ first rises through zero at 4.13 eV, but with an ε₂ of 2.1 that is too damped to count as a plasmon. With such a loss a zero counts only if its width is under a fifth of its energy, and this one's width is 0.92 eV. The lowest zero that is sharp, or has little loss, is the plasmon at 7.46 eV. By axis, the lowest plasmons are: 7.75 eV (a zero at 2.88 eV is too damped) along a, 7.51 eV (a zero at 4.13 eV is too damped) along b and 7.46 eV (a zero at 4.13 eV is too damped) along c.", "Up to 8 eV, the mean ε₂ of the transitions between bands has a local peak of 3.5 at 5.3 eV. For light polarised along c, the ε₂ of the transitions between bands is already over 1 at 0.3 eV, the lowest energy that is looked at, so no onset is given. A clear window, in which it stays under 1 just above the plasmon, is looked for only where the plasmon lies under 5 eV.", "At 633 nm, by axis, ε is −3.1 + 8.9i along a, −13 + 10i along b and −12 + 11i along c. Depending on the polarisation, it reflects 49% along a, 73% along b and 71% along c, a contrast of 24 points.", "Between 0.5 and 5 eV, a small sphere of it in water absorbs with its most prominent peak at 3.19 eV, where its cross-section for each volume is 109 μm² per μm³ and ε is −3.0 + 2.3i for the polarisation that absorbs most. The sphere's plasmon needs ε₁ near −3.5 and a small ε₂.", "From 4.13 eV to 4.78 eV, ε₁ is negative for one polarisation and positive for another, and that is the widest of several such stretches. But to count as hyperbolic it has to be larger in size than ε₂ in both, and no such range is 0.05 eV wide. Within that stretch it comes nearest at 4.24 eV, where ε is −1.1 + 4.1i along a, 0.17 + 2.6i along b and 0.36 + 2.5i along c."]}, "run_times": {"this_property": ["r²SCAN single point with independent-particle optics (12 atoms, 189 k-points, 210 bands, k·p interpolation between the k-points): 3.3 min on 4 vCPUs (AMD EPYC)."]}}